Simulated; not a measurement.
{"formula": "Sb6O7(SO4)2", "space_group": "Ccc2", "property": "dielectric response", "method": {"name": "r²SCAN perturbation theory, at 0 K", "program": "dft", "known_error": "In our tests against measurements, in r²SCAN, electronic permittivities of main-group and closed-shell compounds were typically 4% too high (65 crystals), and static ones from 20 to 40 were 16% off (20, mostly measured at room temperature)."}, "notes": ["The indices and the reflectance, at normal incidence, hold well below the gap and above the vibrations, and the polarisability is by Clausius and Mossotti's relation. A single permittivity is a mean over directions, and the single index and the reflectance follow from the mean electronic permittivity. The principal indices are listed lowest first, and the birefringence is their spread.", "Tensors have x along a and y in the plane of a and b, and a Born tensor is that of the atom at its site's listed position, with a row for each direction of the field. An element's sites are numbered in the structure's order.", "The listed frequencies are harmonic, at Γ and transverse, with each degenerate set given once. Stability away from Γ wasn't calculated.", "The static permittivity is for a cell that keeps its shape, so it leaves out any part from a piezoelectric strain.", "The values leave out spin–orbit coupling.", "The remaining notes are on the crystal's structure and ground state.", "The gap in r²SCAN is typically 20 to 30% too narrow, by our tests."], "structure": {"cell": {"a": 12.192, "b": 18.908, "c": 5.911}, "sites": [["Sb", "8d", 0.0905, 0.2084, 0], ["Sb", "8d", 0.1081, 0.0663, 0.366], ["Sb", "8d", 0.1901, 0.4343, 0.9782], ["O", "4a", 0, 0, 0.225], ["O", "8d", 0.0075, 0.1656, 0.2669], ["O", "8d", 0.0566, 0.2863, 0.5877], ["O", "8d", 0.077, 0.414, 0.5368], ["O", "8d", 0.1531, 0.1025, 0.046], ["O", "8d", 0.1906, 0.332, 0.3209], ["O", "8d", 0.2175, 0.3463, 0.7245], ["O", "8d", 0.24, 0.0012, 0.2562], ["S", "8d", 0.1328, 0.3458, 0.5343]], "relaxed_in": "r²SCAN", "starting_structure": "a measured one from the Crystallography Open Database"}, "values": {"static_permittivity": 23.8, "electronic_permittivity": 4.0, "ionic_permittivity": 19.8, "refractive_index": 2.0, "principal_refractive_indices": [1.942, 2.026, 2.033], "birefringence": 0.091, "reflectance_below_the_gap": 0.111, "electronic_polarisability_Å3_per_formula_unit": 40.7, "static_permittivity_tensor": [[20.0, 0, 0], [0, 33.2, 0], [0, 0, 18.2]], "electronic_permittivity_tensor": [[3.77, 0, 0], [0, 4.1, 0], [0, 0, 4.13]], "born_charges_e": [{"site": "Sb1", "mean": 4.09, "tensor": [[3.49, -0.47, 0.02], [-0.61, 4.61, -0.15], [0.24, -0.03, 4.17]]}, {"site": "Sb2", "mean": 3.59, "tensor": [[3.54, -0.12, -0.1], [-0.22, 3.73, -0.28], [0, -0.08, 3.51]]}, {"site": "Sb3", "mean": 4.09, "tensor": [[3.4, 0.85, 0.42], [0.44, 4.0, 0.22], [0.14, 0.14, 4.86]]}, {"site": "O1", "mean": -2.15, "tensor": [[-2.26, -1.13, 0], [-0.99, -2.12, 0], [0, 0, -2.06]]}, {"site": "O2", "mean": -2.31, "tensor": [[-1.83, 0.67, 0.72], [0.69, -2.2, 0.25], [1.49, 0.02, -2.88]]}, {"site": "O3", "mean": -2.3, "tensor": [[-2.39, -1.76, 0.32], [-1.96, -3.11, 0.59], [-0.01, 0.23, -1.39]]}, {"site": "O4", "mean": -1.63, "tensor": [[-1.52, 0.01, -0.17], [0.25, -2.05, -0.07], [-0.08, -0.05, -1.31]]}, {"site": "O5", "mean": -2.33, "tensor": [[-2.2, 0.81, 0.43], [0.7, -2.63, 0.63], [0.56, 0.31, -2.17]]}, {"site": "O6", "mean": -1.9, "tensor": [[-1.51, -0.35, 0.68], [-0.5, -1.42, 0.14], [0.75, -0.04, -2.76]]}, {"site": "O7", "mean": -2.14, "tensor": [[-1.88, -0.44, -1.11], [-0.52, -1.77, -0.92], [-0.78, -0.6, -2.78]]}, {"site": "O8", "mean": -2.45, "tensor": [[-2.1, 0.7, 0.29], [0.82, -2.44, 0.87], [-0.14, 1.2, -2.81]]}, {"site": "S", "mean": 4.36, "tensor": [[4.13, 1.08, -0.29], [1.69, 4.35, -0.15], [-0.09, 0.17, 4.59]]}], "infrared_active_frequencies_cm-1": [39, 49, 53, 57, 65, 65, 68, 71, 74, 81, 87, 88, 89, 91, 98, 100, 102, 103, 105, 112, 112, 114, 120, 124, 126, 138, 140, 144, 151, 155, 166, 167, 167, 180, 182, 187, 188, 189, 197, 205, 206, 206, 221, 234, 235, 245, 270, 280, 304, 313, 330, 337, 338, 370, 383, 385, 396, 412, 413, 416, 432, 439, 450, 452, 455, 466, 473, 475, 485, 493, 532, 532, 565, 583, 588, 588, 589, 595, 596, 597, 602, 607, 613, 621, 639, 658, 663, 679, 709, 914, 918, 922, 994, 999, 1016, 1093, 1101, 1104, 1172, 1185, 1203], "permittivity_that_each_adds": [0.13, 0.08, 0.22, 0.09, 1.79, 0.34, 0.01, 1.57, 0.0, 5.37, 0.12, 0.22, 0.09, 0.14, 0.73, 1.5, 1.1, 0.67, 0.19, 0.04, 0.05, 0.21, 0.04, 0.04, 0.0, 0.58, 0.02, 0.02, 0.03, 0.04, 0.03, 0.21, 0.07, 0.02, 0.0, 0.18, 0.59, 0.24, 0.01, 0.0, 0.0, 0.01, 0.0, 0.09, 0.01, 0.0, 0.04, 0.0, 0.05, 0.08, 0.03, 0.01, 0.02, 0.39, 0.12, 0.0, 0.19, 0.01, 0.0, 0.03, 0.01, 0.21, 0.0, 0.01, 0.17, 0.41, 0.03, 0.0, 0.14, 0.0, 0.14, 0.2, 0.09, 0.01, 0.01, 0.0, 0.03, 0.0, 0.0, 0.0, 0.0, 0.03, 0.01, 0.0, 0.02, 0.01, 0.02, 0.02, 0.01, 0.03, 0.05, 0.0, 0.06, 0.01, 0.03, 0.02, 0.06, 0.05, 0.01, 0.04, 0.01], "other_optical_frequencies_cm-1": [29, 46, 88, 92, 95, 105, 109, 121, 127, 151, 154, 175, 192, 197, 218, 280, 289, 334, 372, 408, 419, 443, 455, 476, 540, 592, 596, 608, 654, 718, 916, 1001, 1095, 1185], "highest_polar_longitudinal_frequency_cm-1": 1209}, "ground_state": {"method": "r²SCAN", "program": "dft", "energy_above_hull_meV_per_atom": 0, "magnetic_order": "none"}, "notes_on_the_results": {"notes": ["Of the 19.8 that the ions add to the mean permittivity, 5.37 comes from the vibration at 81 cm⁻¹ (kinetic energy 46% Sb, 41% O and 12% S) and 1.79 from that at 65 cm⁻¹ (81% Sb and 15% O). The lowest vibration that adds 0.1 or more is at 39 cm⁻¹ (48% Sb, 41% O and 11% S), and adds 0.13. The polar vibrations' mean frequency, weighted by what each adds and taken over inverse squares, is 90 cm⁻¹.", "The lowest optical vibration's kinetic energy is 71% Sb and 25% O, and the highest one's 55% O and 45% S."]}, "run_times": {"this_property": ["r²SCAN DFPT Γ-point phonons, permittivity and Born charges with their ground state (46 atoms, 16 k-points, further k-points of its own for the field's response): 2.5 min on 16 vCPUs (AMD EPYC)."]}}